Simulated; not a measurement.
{"material": "amorphous SiO₂/largely crystalline HfO₂ with an oxide layer of C, at 3.6×10¹⁴ cations/cm²", "family": "thinner and thicker dipole layers between amorphous silica and largely crystalline hafnia", "design": {"dopant": "C", "codopant": null, "share": 50, "cations": 4}, "added_cations_1e14_per_cm2": {"C": 3.63}, "method": "Learned potentials made this structure. NEP89 quenched the two films, and PET-MAD relaxed them, and then, with every mass set to 25 u, melted the middle of the stack at 5000 K, held it at 3200 K for 4.5 ps, cooled it to 1400 K in 9 ps and then to 100 K, and relaxed it. r²SCAN at 500 eV (PAW, Γ point, dipole correction) then relaxed it for up to 12 steps, towards 0.12 eV/Å. Atoms tagged 0 stayed where the potentials put them, and those tagged 2 moved as one body. The undoped stacks' and crystalline oxides' values were calculated beforehand in the DFT code, with the same PAW files. A threshold shift is the vacuum step of a blank, which is the same stack with a layer of HfO₂, less this stack's. In trials with C alone, at eight cations a cell, no chain of bonds joined the silica to the hafnia in 12 of 16 cells. The shift of such a cell is that of two separate faces with the oxide between them, and not of a bonded gate stack. About half of the carbon was free CO₂. The blank's layer has as many cations as this one. What HSE06 adds to the blank is taken from a blank with eight. No cell was tested for whether bonds still join the silica to the hafnia.", "check_against_measurements": "At this dose the method failed its check. With La, Al and Y, mean shifts from the blank were 0.165 V off, where predicting no shift gives 0.166, though the three came out in the measured order. From the stack with no layer, which wasn't the check's zero, they were 0.05 V off. The measured values were interpolated or scaled from other doses, and the other elements and quantities are unchecked at this one. No measured shift was compared for C.", "limits": "There is no silicon channel, gate metal or fixed charge, and the layer was put at the interface by hand. The potentials have no explicit long-range electrostatics. PET-MAD's energies favour large dipoles more than r²SCAN's do, so it probably exaggerates differences between layers. The slab's free faces can set its gap. The melt's height is fixed by an assumed volume for each oxide, which the added thickness mostly repeats.", "note": "This is one small glass. Its step scatters from glass to glass by 0.6 to 1.2 V, depending on the layer, so only the mean of many is a prediction. A state's shares are as the DFT code divides it among the atoms, and another division would give other shares.", "zero_of_the_shifts": "The blank only adds HfO₂ to HfO₂, which should shift nothing, yet its vacuum step lies 0.21 ± 0.05 V from that of the stack with no layer, for an unknown cause. So the zero of these shifts is unsure by about that much, and those from the blank were mostly more negative than the measured ones.", "r2SCAN": {"vacuum_step_hafnia_less_silica_eV": -1.092, "slab_gap_eV": 4.365, "highest_filled_state_shares": {"O": 0.95, "Si": 0.0, "Hf": 0.04, "C": 0.0}, "lowest_empty_state_shares": {"O": 0.39, "Si": 0.01, "Hf": 0.6, "C": 0.0}, "threshold_shift_V": -0.08, "largest_force_left_eV_per_angstrom": 0.096, "dopants": {"C": {"effective_coordination_number": 2.45, "oxygen_bond_angstrom": 1.221, "share_of_its_oxygens_on_Si": 0.1, "share_of_its_oxygens_on_Hf": 0.5}}, "Si_O_Si_bridges": 43, "oxygens_on_one_Si": 10, "O_O_bonds": 0}, "structure_from_the_learned_potentials": {"cell_angstrom": [10.5, 10.5, 29.0], "elements": "O Si O Si O O O Si O O Si Si O O Si Si O Si O Si O O O O O O Si O O Si Si O Si O O O O O O O O O Si O Si Si Si Si O O O O O O O O Si Si O O O O Si Si O O Si O O O O Si O O Hf O Hf O O O O O O O Hf Hf O Hf O O O O O O O O O O O Hf O Hf O O O Hf Hf O Hf O Hf O O O O Hf O O O O O Hf Hf Hf O Hf O Hf O O O O O Hf Hf O Hf Hf Hf O Hf O Hf O C C O O C O C O O O O O", "tags": "100110101110011100010110001110011100100000011001011110001000101100111110121121111111111222122111222222212111222122212121222111112221211222211122111111111111", "positions_angstrom": [[3.024, 3.804, 15.123], [8.084, 5.656, 6.797], [2.458, 1.23, 7.993], [0.817, 1.646, 12.129], [4.154, 6.276, 10.16], [4.621, 7.228, 5.702], [2.483, 3.192, 10.014], [8.967, 0.831, 7.381], [3.955, 7.493, 12.472], [6.669, 7.828, 10.668], [3.029, 3.534, 11.501], [7.81, 8.662, 6.998], [7.625, 8.585, 8.631], [8.717, 6.343, 10.954], [3.17, 6.501, 11.427], [6.598, 9.178, 9.76], [8.011, 5.58, 8.425], [2.859, 3.557, 5.964], [8.404, 7.239, 6.47], [8.233, 7.841, 11.285], [5.014, 1.647, 7.439], [3.176, 7.078, 14.857], [10.31, 2.957, 12.166], [6.356, 9.006, 6.366], [0.539, 3.223, 8.161], [4.599, 8.04, 8.165], [6.042, 2.809, 11.374], [9.352, 4.028, 10.059], [1.301, 6.01, 15.31], [5.016, 5.669, 6.116], [3.93, 6.607, 8.591], [9.357, 8.998, 10.723], [1.226, 7.393, 9.408], [2.696, 5.055, 12.006], [9.648, 1.973, 6.432], [4.716, 5.544, 7.694], [0.671, 0.656, 10.826], [10.43, 6.488, 9.149], [6.643, 5.344, 6.032], [5.637, 10.237, 8.955], [2.336, 6.854, 8.349], [2.965, 3.714, 7.575], [6.07, 1.26, 8.586], [8.543, 1.509, 11.37], [4.052, 8.208, 13.903], [10.417, 3.417, 6.642], [4.815, 8.59, 6.636], [7.43, 0.616, 12.198], [9.85, 0.458, 8.675], [8.092, 7.923, 12.854], [6.131, 1.577, 12.422], [2.29, 2.374, 12.363], [1.819, 7.225, 10.924], [3.967, 4.629, 5.369], [7.546, 1.38, 7.939], [0.984, 8.976, 9.241], [3.06, 1.4, 19.941], [3.644, 0.997, 6.851], [3.87, 9.921, 6.421], [9.304, 4.615, 6.412], [4.638, 3.538, 11.644], [1.226, 3.705, 5.66], [9.138, 5.584, 9.607], [8.896, 3.112, 11.325], [8.76, 9.914, 6.593], [3.258, 1.998, 5.604], [10.398, 10.021, 9.904], [4.511, 2.023, 19.658], [6.002, 2.284, 9.836], [5.938, 3.5, 14.92], [2.375, 1.601, 15.385], [2.073, 2.758, 8.527], [1.187, 8.017, 14.386], [3.215, 9.061, 21.809], [6.579, 5.674, 19.522], [4.908, 1.219, 16.856], [1.463, 7.946, 22.095], [7.264, 0.203, 18.76], [8.854, 7.397, 15.342], [7.674, 9.403, 16.588], [1.749, 2.43, 19.966], [3.356, 9.652, 14.177], [8.401, 7.943, 19.89], [8.719, 4.665, 16.282], [10.453, 1.505, 19.527], [9.955, 6.67, 19.489], [4.441, 5.826, 18.982], [10.214, 0.034, 23.198], [8.462, 4.131, 23.624], [4.961, 4.13, 23.631], [10.144, 10.349, 15.782], [8.465, 1.325, 23.573], [1.466, 9.385, 23.622], [1.104, 7.851, 20.025], [8.499, 5.18, 19.739], [6.596, 3.818, 18.64], [10.213, 9.061, 21.808], [8.462, 9.383, 23.624], [4.963, 6.574, 23.574], [3.215, 5.281, 23.2], [10.21, 1.284, 21.613], [3.215, 0.03, 23.2], [1.46, 6.575, 23.567], [7.033, 6.725, 17.97], [1.459, 1.326, 23.57], [6.153, 1.826, 18.29], [8.748, 3.78, 18.064], [7.71, 2.095, 17.02], [6.714, 0.032, 23.2], [3.216, 3.811, 21.809], [8.462, 2.695, 22.098], [7.812, 10.457, 13.609], [6.709, 3.812, 21.81], [3.215, 1.284, 21.618], [4.964, 9.382, 23.627], [9.952, 6.16, 16.308], [6.708, 6.535, 21.618], [2.398, 9.636, 16.619], [6.711, 9.063, 21.808], [0.056, 7.682, 17.671], [10.213, 6.533, 21.614], [8.462, 7.946, 22.098], [6.712, 5.28, 23.202], [7.601, 8.672, 14.574], [5.174, 8.956, 17.492], [1.483, 8.947, 18.422], [10.141, 2.225, 17.709], [8.887, 0.47, 17.158], [1.466, 4.133, 23.624], [3.214, 6.534, 21.616], [4.967, 1.325, 23.576], [7.384, 3.723, 11.671], [8.465, 6.572, 23.568], [1.274, 10.036, 14.835], [6.918, 8.679, 18.383], [10.214, 3.809, 21.808], [4.963, 7.944, 22.099], [1.465, 2.695, 22.096], [10.214, 5.281, 23.197], [5.182, 7.735, 19.808], [4.343, 9.996, 16.18], [10.376, 5.185, 18.145], [4.962, 2.694, 22.1], [6.712, 1.286, 21.616], [1.866, 7.032, 14.85], [6.024, 4.632, 14.699], [0.697, 0.639, 13.366], [6.064, 5.768, 14.461], [4.204, 7.062, 19.114], [3.224, 7.664, 18.634], [2.702, 2.711, 15.236], [7.011, 10.148, 10.992], [5.474, 8.538, 14.641], [2.448, 0.103, 19.264], [8.781, 2.488, 19.893], [10.236, 10.236, 18.643]]}, "structure_after_r2SCAN": {"cell_angstrom": [10.5, 10.5, 29.0], "elements": "O Si O Si O O O Si O O Si Si O O Si Si O Si O Si O O O O O O Si O O Si Si O Si O O O O O O O O O Si O Si Si Si Si O O O O O O O O Si Si O O O O Si Si O O Si O O O O Si O O Hf O Hf O O O O O O O Hf Hf O Hf O O O O O O O O O O O Hf O Hf O O O Hf Hf O Hf O Hf O O O O Hf O O O O O Hf Hf Hf O Hf O Hf O O O O O Hf Hf O Hf Hf Hf O Hf O Hf O C C O O C O C O O O O O", "tags": "100110101110011100010110001110011100100000011001011110001000101100111110121121111111111222122111222222212111222122212121222111112221211222211122111111111111", "positions_angstrom": [[3.133, 3.669, 15.038], [8.084, 5.656, 6.797], [2.458, 1.23, 7.993], [0.781, 1.638, 12.141], [4.13, 6.272, 10.164], [4.621, 7.228, 5.702], [2.465, 3.168, 10.02], [8.967, 0.831, 7.381], [3.862, 7.456, 12.508], [6.668, 7.867, 10.688], [3.002, 3.505, 11.511], [7.81, 8.662, 6.998], [7.625, 8.585, 8.631], [8.708, 6.354, 10.956], [3.129, 6.471, 11.426], [6.622, 9.205, 9.768], [8.011, 5.58, 8.425], [2.859, 3.557, 5.964], [8.404, 7.239, 6.47], [8.237, 7.853, 11.305], [5.014, 1.647, 7.439], [3.012, 7.055, 14.879], [10.309, 2.982, 12.162], [6.356, 9.006, 6.366], [0.539, 3.223, 8.161], [4.599, 8.04, 8.165], [6.017, 2.804, 11.377], [9.316, 4.024, 10.075], [1.172, 5.944, 15.38], [5.016, 5.669, 6.116], [3.93, 6.607, 8.591], [9.356, 9.004, 10.722], [1.223, 7.392, 9.404], [2.655, 5.025, 12.0], [9.648, 1.973, 6.432], [4.716, 5.544, 7.694], [0.657, 0.658, 10.827], [10.43, 6.488, 9.149], [6.643, 5.344, 6.032], [5.637, 10.237, 8.955], [2.336, 6.854, 8.349], [2.965, 3.714, 7.575], [6.07, 1.26, 8.586], [8.532, 1.512, 11.5], [3.874, 8.191, 13.932], [10.417, 3.417, 6.642], [4.815, 8.59, 6.636], [7.376, 0.606, 12.252], [9.85, 0.458, 8.675], [8.099, 7.95, 12.871], [6.078, 1.575, 12.426], [2.268, 2.338, 12.37], [1.788, 7.208, 10.922], [3.967, 4.629, 5.369], [7.546, 1.38, 7.939], [0.984, 8.976, 9.241], [2.711, 1.42, 19.974], [3.644, 0.997, 6.851], [3.87, 9.921, 6.421], [9.304, 4.615, 6.412], [4.609, 3.527, 11.634], [1.226, 3.705, 5.66], [9.132, 5.587, 9.616], [8.874, 3.111, 11.357], [8.76, 9.914, 6.593], [3.258, 1.998, 5.604], [10.397, 10.02, 9.904], [4.171, 2.01, 19.664], [6.006, 2.283, 9.836], [6.135, 3.726, 14.75], [2.134, 1.615, 15.425], [2.073, 2.758, 8.527], [0.988, 7.959, 14.482], [2.875, 9.075, 21.841], [6.257, 5.694, 19.553], [4.642, 1.232, 16.851], [1.123, 7.96, 22.126], [6.948, 0.212, 18.753], [8.742, 7.385, 15.372], [7.438, 9.366, 16.596], [1.404, 2.45, 20.0], [3.13, 9.615, 14.194], [8.076, 7.95, 19.903], [8.488, 4.676, 16.305], [10.124, 1.47, 19.558], [9.639, 6.68, 19.529], [4.103, 5.847, 19.015], [9.873, 0.048, 23.229], [8.122, 4.145, 23.655], [4.621, 4.144, 23.663], [9.882, 10.382, 15.762], [8.125, 1.339, 23.604], [1.125, 9.399, 23.653], [0.78, 7.89, 20.057], [8.171, 5.2, 19.773], [6.273, 3.844, 18.657], [9.872, 9.075, 21.84], [8.122, 9.397, 23.655], [4.622, 6.588, 23.606], [2.874, 5.295, 23.231], [9.87, 1.298, 21.645], [2.875, 0.044, 23.232], [1.12, 6.589, 23.598], [6.7, 6.731, 17.989], [1.119, 1.34, 23.602], [5.853, 1.849, 18.314], [8.437, 3.794, 18.104], [7.404, 2.118, 17.044], [6.373, 0.046, 23.232], [2.875, 3.825, 21.84], [8.121, 2.709, 22.129], [7.649, 10.407, 13.668], [6.369, 3.826, 21.842], [2.875, 1.298, 21.649], [4.623, 9.396, 23.659], [9.79, 6.113, 16.348], [6.368, 6.549, 21.65], [2.129, 9.658, 16.642], [6.37, 9.077, 21.839], [-0.22, 7.652, 17.703], [9.872, 6.547, 21.645], [8.121, 7.96, 22.129], [6.371, 5.294, 23.233], [7.433, 8.584, 14.593], [4.88, 8.956, 17.502], [1.173, 8.946, 18.441], [9.825, 2.228, 17.759], [8.599, 0.493, 17.135], [1.126, 4.147, 23.655], [2.874, 6.548, 21.648], [4.626, 1.339, 23.608], [7.358, 3.719, 11.684], [8.124, 6.586, 23.599], [1.029, 10.0, 14.871], [6.632, 8.693, 18.382], [9.874, 3.823, 21.84], [4.623, 7.958, 22.13], [1.124, 2.709, 22.128], [9.874, 5.295, 23.228], [4.851, 7.756, 19.838], [4.09, 10.004, 16.185], [10.08, 5.169, 18.222], [4.622, 2.708, 22.132], [6.371, 1.3, 21.648], [1.702, 6.986, 14.909], [6.289, 4.862, 14.605], [0.592, 0.63, 13.367], [6.38, 6.008, 14.412], [3.879, 7.084, 19.145], [2.906, 7.7, 18.654], [2.64, 2.649, 15.212], [7.029, 10.198, 10.975], [5.285, 8.538, 14.666], [2.065, 0.12, 19.323], [8.455, 2.486, 19.914], [9.901, 10.227, 18.621]]}, "run_times": ["melt and quench of 2 cells with the learned potential PET-MAD, 64 runs (156 atoms): 2,138 to 4,787 s each on 4 vCPUs (AMD EPYC, Intel Xeon).", "r²SCAN relaxation, 121 runs (156 atoms): 128 to 679 s each on 16 vCPUs (AMD EPYC, Intel Xeon).", "HSE06 single point, 3 runs (156 atoms): 426 to 552 s each on 16 vCPUs (AMD EPYC)."]}